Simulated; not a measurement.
{"formula": "Ge2As2Te5", "space_group": "P-3m1", "property": "lattice thermal conductivity", "of": {"temperature_K": 300}, "method": {"name": "harmonic phonons by finite displacements in r²SCAN+rVV10", "program": "Our DFT code for the forces and phonopy 4.13 for the interpolation, with our own scripts for the force constants and sums", "known_error": "In our tests of r²SCAN, 11 of 136 crystals with a measured structure had an imaginary mode, and in 7 crystals whose lowest mode was at 20i to 73i cm⁻¹, VASP's lay within 9 cm⁻¹ of it."}, "notes": ["The values leave out spin–orbit coupling.", "The remaining notes are on the crystal's structure and ground state.", "The ground state's two gaps alone don't show whether spin–orbit coupling has inverted the bands.", "With spin–orbit coupling a gap in r²SCAN+rVV10 is usually too narrow, unless the bands are inverted, so it needn't be nearer the real one than the gap without."], "caution": "Some of these results are doubtful; see the notes after them.", "values": {"conductivity_W_per_m_K": null}, "structure": {"cell": {"a": 4.117, "c": 16.741}, "sites": [["Ge", "2d", "1/3", "2/3", 0.1053], ["As", "2c", 0, 0, 0.3181], ["Te", "1a", 0, 0, 0], ["Te", "2d", "1/3", "2/3", 0.4101], ["Te", "2d", "1/3", "2/3", 0.7925]], "relaxed_in": "r²SCAN+rVV10", "starting_structure": "a calculated one from the Materials Project"}, "ground_state": {"method": "r²SCAN+rVV10", "program": "our DFT code", "energy_above_hull_meV_per_atom": 30, "magnetic_order": "none"}, "notes_on_the_results": {"notes": ["No conductivity was calculated, since the Boltzmann equation needs every phonon to be real.", "There are imaginary modes at 4 of the 4 wavevectors that were calculated. The lowest calculated mode is 81i cm⁻¹ at Γ. It has 39% of its kinetic energy on As, 32% on Te and 29% on Ge, and moves the atoms mostly perpendicular to c. As moves furthest. So the crystal would distort at 0 K, unless zero-point motion prevents it. Heat can make such a structure stable, which harmonic phonons can't show.", "The remaining notes are on the crystal's structure and ground state.", "In r²SCAN+rVV10, a gap as narrow as this crystal's is often half the real one, or less."]}, "run_times": {"this_property": ["Our DFT code, r²SCAN+rVV10 single point (9 atoms, 288 k-points): 41 s on 4 vCPUs (AMD EPYC).", "Our DFT code, r²SCAN+rVV10 single point, 36 runs: from 42 s (9 atoms, 288 k-points) to 3.6 min (18 atoms, 144 k-points) on 16 vCPUs, summing to 81 min.", "Our DFT code, r²SCAN DFPT permittivity and Born charges with their ground state (9 atoms, 225 k-points, 1,024-point k-mesh for the field's response in a reduced basis): 5.2 min on 16 vCPUs (AMD EPYC).", "Our DFT code, r²SCAN DFPT permittivity and Born charges with their ground state (9 atoms, 784 k-points, 2,904-point k-mesh for the field's response in a reduced basis): 6.1 min on 32 vCPUs (AMD EPYC).", "phonopy, phonon spectrum and thermal properties from given force constants (9 atoms): 1 s on 4 vCPUs (AMD EPYC).", "phonopy, phonon density of states from given force constants (9 atoms): 1 s on 4 vCPUs (AMD EPYC).", "Together these used 26 vCPU-hours."]}}